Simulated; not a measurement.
{"material": "amorphous Si₆₄Li₁₉Mg₁₇ oxide", "family": "silicate glasses and oxynitrides", "design": {"base": "Si", "second": "Li", "second_percent": 19, "third": "Mg", "third_percent": 17, "fourth": null, "fourth_percent": 0, "nitrogen": 0}, "nominal_atomic_percent": {"Li": 7.47, "Mg": 6.68, "O": 60.71, "Si": 25.15}, "method": "The learned potential PET-MAD-S 1.6 cooled 6 melts of about 102 atoms (starting temperature 3900 to 4500 K) at 110 to 120 K/ps, with its pressure corrected to DFT's, to 45% of their starting temperature, and then to 300 K in a few ps. r²SCAN+rVV10 then relaxed each glass's atoms and volume at 0 K. Springs kept the hot anions from pairing. So fast a quench leaves more disorder than a real glass has, and the composition may really crystallise or unmix. VASP then calculated the cells in r²SCAN+rVV10 at one k-point, without spin. A cell counts as relaxed if no force is over 0.15 eV/Å. A learned potential proposes how the ions follow a strain or a field, and directions in which it slides are pinned. That can leave one cell's modulus a fifth too high. The moduli are Voigt's averages, an upper bound. Neighbours are counted within 1.32 times the cation's usual distance to its three nearest anions, and their means are over the cations. The mean bond length averages each kind of bond's median. The formation energy is from the elements' crystals and molecules, whose runs had their own cutoff and k-meshes, with no correction. The electrons' responses are plain r²SCAN's. The spectrum is of independent electrons on a finer mesh, with the empty bands raised by HSE06's shift. Tauc's line is fitted where α is 30,000 to 200,000 per cm, and no gap is given where it ends well below the cells' lowest transitions. The index is at 633 nm, from ε∞ in a finite field, with that spectrum's dispersion.", "check_against_measurements": {"summary": "Against measurements on dense films and bulk glasses of oxides and oxynitrides, this method's mean error, and its root-mean-square error in a change, were: density 1% low and 5% (45 cases); Young's modulus 18% low and 21% (29 cases); index 1% high and 3% (34 cases); dielectric constant κ 3% low and 37% (76 cases); Tauc gap 13% low and 23% (31 cases, and 1 with no value). Over amorphous materials of all sorts, they were 1% high and 2% for 50 bond lengths, and 1% high and 13% for 53 coordination numbers. No formation energy or thermal conductivity was compared.", "properties": {"density": {"bar": "met", "least_change_taken_as_resolved": "12%"}, "Young's modulus": {"bar": "missed, with an error in a change of 21% (23% among films), against a bar of 11% and 64% for predicting no change", "least_change_taken_as_resolved": "26%"}, "refractive index": {"bar": "missed, with an error in a change of 4.1% among films, against a bar of 3.5% and 19% for predicting no change", "least_change_taken_as_resolved": "7%"}, "dielectric constant κ": {"bar": "missed, with an error in a change of 37% (45% among films), against a bar of 15% and 90% for predicting no change", "least_change_taken_as_resolved": "57%"}, "Tauc gap": {"bar": "missed, with an error in a change of 23%, against a bar of 9% and 39% for predicting no change", "least_change_taken_as_resolved": "26%"}, "mean bond length": {"bar": "missed, with an error in a change of 2.7% among films, against a bar of 2% and 22% for predicting no change", "least_change_taken_as_resolved": "4%"}, "mean coordination number": {"bar": "missed, with an error in a change of 13% (15% among films), against a bar of 10% and 69% for predicting no change", "least_change_taken_as_resolved": "17%"}}}, "density_g_per_cm3": {"mean": 2.429, "standard_error": 0.017, "cells": 6}, "youngs_modulus_gpa": {"mean": 73.42, "standard_error": 1.761, "cells": 6}, "refractive_index": {"mean": 1.526, "standard_error": 0.005, "cells": 4}, "static_dielectric_constant": {"mean": 5.325, "standard_error": 0.161, "cells": 4}, "tauc_gap_ev": {"mean": 6.383, "standard_error": 0.063, "cells": 4}, "mean_coordination": {"mean": 4.058, "standard_error": 0.031, "cells": 6}, "mean_bond_length_angstrom": {"mean": 1.767, "standard_error": 0.005, "cells": 6}, "formation_energy_ev_per_atom": {"mean": -2.895, "standard_error": 0.003, "cells": 6}, "reuss_lower_bound_on_youngs_modulus_gpa": 67.334, "neighbours": {"Li": {"O": {"number": 3.761, "median_distance_angstrom": 2.014}}, "Mg": {"O": {"number": 4.512, "median_distance_angstrom": 2.006}}, "O": {"Li": {"number": 0.468, "median_distance_angstrom": 2.014}, "Mg": {"number": 0.5, "median_distance_angstrom": 2.006}, "Si": {"number": 1.665, "median_distance_angstrom": 1.626}}, "Si": {"O": {"number": 4.026, "median_distance_angstrom": 1.626}}}, "spectrum": {"note": "Near and below the gap it includes the defect states that so fast a quench leaves.", "photon_energy_ev": [5.4, 5.9, 6.4, 6.9, 7.4, 7.9, 8.4, 8.9, 9.4], "epsilon_2": [0.0, 0.005, 0.024, 0.069, 0.155, 0.281, 0.467, 0.67, 0.892]}, "notes_on_the_results": {"remarks": ["HSE06's highest filled and lowest empty levels at Γ, which may be a defect's, lie 5.87, 5.61, 5.94, 5.72 eV apart in the cells. It puts the six levels on each side of the gap 1.15 eV further apart, on average, than r²SCAN does.", "Tauc's line is fitted to the cells' mean r²SCAN spectrum of independent electrons, raised by that much, where α is 30,000 to 200,000 cm⁻¹. α first reaches 10,000 cm⁻¹ at 6.70 eV and 100,000 cm⁻¹ at 8.30 eV.", "The cells' own indices are 1.525, 1.522, 1.517, 1.542, and those cells' mean density is 2.420 g/cm³."]}, "run_times": ["melt and quench on the learned potential PET-MAD-S 1.6 (with VASP's single points, to correct its pressure), 6 runs (98 to 104 atoms): 2,556 to 3,080 s each on 4 vCPUs (Intel Xeon).", "r²SCAN+rVV10 relaxation in VASP, 6 runs (98 to 104 atoms): 204 to 648 s each on 16 vCPUs (AMD EPYC, Intel Xeon).", "r²SCAN response to a field in VASP, 4 runs (98 to 102 atoms): 616 to 1,063 s each on 16 vCPUs (AMD EPYC, Intel Xeon).", "r²SCAN response to a field in VASP (again, by damped steps, as the Born charges had missed their sum rule), 3 runs (98 to 102 atoms): 1,027 to 1,929 s each on 16 vCPUs (AMD EPYC, Intel Xeon).", "r²SCAN+rVV10 force constants in VASP, 4 runs (98 to 102 atoms): 356 to 543 s each on 16 vCPUs (AMD EPYC, Intel Xeon).", "r²SCAN+rVV10 elastic constants in VASP, 6 runs (98 to 104 atoms): 788 to 1,278 s each on 16 vCPUs (AMD EPYC, Intel Xeon).", "HSE06 levels in VASP, 4 runs (98 to 102 atoms): 99 to 163 s each on 16 vCPUs (AMD EPYC, Intel Xeon).", "r²SCAN optical spectrum in VASP, 4 runs (98 to 102 atoms): 279 to 637 s each on 16 vCPUs (AMD EPYC, Intel Xeon)."]}